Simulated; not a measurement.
{"series": "Core levels of the products of the adsorption of H2S and the thiols, RSH, on hydroxylated monoclinic ZrO₂(-111), with 4.5 bridging OH per nm²", "what_changes": "the group R", "about": "These values are gathered from the members' own records, and the series may have further members that aren't given here. A pair of members is compared in the methods that have both. The methods disagree on it if two put it in opposite orders, each by more than any stated margin, and it's otherwise too close to tell if one is within that margin. Signs are counted likewise. A percentage is null where the mean size is within the margin. Agreement between methods doesn't show that they're right.", "quantities": [{"quantity": "S 2p3/2 binding energy from the clean face's vacuum level, in eV", "methods_and_checks": ["Plane-wave PAW DFT in VASP 6.6.1, as the difference of total energies with and without a core hole, corrected on a surface for the hole's periodic images. Each functional takes the same structure, which r²SCAN+rVV10 in our DFT code relaxed, mostly from a learned potential's proposal. Each element's binding energies are tied to one measured line, so the functionals' agreement on their size shows little, and it's their changes between members that test them. The runs have a frozen core, and on our test molecules r²SCAN's 2p shifts of Al, Si, P and S were on average 6 to 7% larger than all-electron PySCF's, by up to 0.6 eV, and some metals' were off by as large a share or more. A small shift whose initial- and final-state parts nearly cancel can be off by a larger one. A member with unlike atoms of an element gives the sort that its note names. Unless the quantity names an element, that atom can be of another element from one member to the next, as the one that binds comes first. Outside metals each face has its own zero, its vacuum level, so a change of binding energy between faces includes that of their potentials, and spectra wouldn't show it as it stands. Members can differ in their site and coverage, and their own records have the known errors."], "members": [{"member": "H2S", "note": "2p3/2 of S in SH, bonded to H, and to 2 Zr of the surface; its sort is unchecked against measurements", "r²SCAN": 166.47, "HSE06": 166.51, "PBEsol": 166.56}, {"member": "MeSH", "note": "2p3/2 of S in CH3S, bonded to C, and to Zr of the surface; its sort is unchecked against measurements", "r²SCAN": 166.0, "HSE06": 166.01, "PBEsol": 166.15}, {"member": "EtSH", "note": "2p3/2 of S in C2H5S, bonded to C, and to Zr of the surface; its sort is unchecked against measurements", "r²SCAN": 166.01, "HSE06": 166.03, "PBEsol": 166.16}, {"member": "BuSH", "note": "2p3/2 of S in C4H9S, bonded to C, and to Zr of the surface; its sort is unchecked against measurements", "r²SCAN": 165.83, "HSE06": 165.84, "PBEsol": 165.99}, {"member": "HexSH", "note": "2p3/2 of S in C6H13S, bonded to C, and to Zr of the surface; its sort is unchecked against measurements", "r²SCAN": 165.87, "HSE06": 165.88, "PBEsol": 166.03}, {"member": "PhSH", "note": "2p3/2 of S in C6H5S, bonded to C, and to Zr of the surface; its sort is unchecked against measurements", "r²SCAN": 166.08, "HSE06": 166.1, "PBEsol": 166.23}], "agreement": {"margin": 0.1, "all methods": {"on_each_member's_sign": {"agree": 6, "disagree": 0}, "on_each_pair's_order": {"agree": 11, "disagree": 0, "too_close_to_tell": 4}}, "HSE06 against r²SCAN": {"on_each_member's_sign": {"agree": 6, "disagree": 0}, "on_each_pair's_order": {"agree": 11, "disagree": 0, "too_close_to_tell": 4}, "mean_difference": 0.0183, "mean_absolute_difference_as_percent_of_the_mean_size": 0.0, "mean_absolute_difference_in_changes_between_members_as_percent_of_their_mean_size": 4.9}, "PBEsol against r²SCAN": {"on_each_member's_sign": {"agree": 6, "disagree": 0}, "on_each_pair's_order": {"agree": 11, "disagree": 0, "too_close_to_tell": 4}, "mean_difference": 0.143, "mean_absolute_difference_as_percent_of_the_mean_size": 0.1, "mean_absolute_difference_in_changes_between_members_as_percent_of_their_mean_size": 9.9}}}, {"quantity": "shift of the named atom's line from the free molecule's, in eV", "methods_and_checks": ["Plane-wave PAW DFT in VASP 6.6.1, as the difference of total energies with and without a core hole, corrected on a surface for the hole's periodic images. Each functional takes the same structure, which r²SCAN+rVV10 in our DFT code relaxed, mostly from a learned potential's proposal. Each element's binding energies are tied to one measured line, so the functionals' agreement on their size shows little, and it's their changes between members that test them. The runs have a frozen core, and on our test molecules r²SCAN's 2p shifts of Al, Si, P and S were on average 6 to 7% larger than all-electron PySCF's, by up to 0.6 eV, and some metals' were off by as large a share or more. A small shift whose initial- and final-state parts nearly cancel can be off by a larger one. A member with unlike atoms of an element gives the sort that its note names. Unless the quantity names an element, that atom can be of another element from one member to the next, as the one that binds comes first. Outside metals each face has its own zero, its vacuum level, so a change of binding energy between faces includes that of their potentials, and spectra wouldn't show it as it stands. Members can differ in their site and coverage, and their own records have the known errors."], "members": [{"member": "H2S", "note": "2p3/2 of S in SH, bonded to H, and to 2 Zr of the surface; counted from free H2S's S bonded to 2 H; its sort is unchecked against measurements", "r²SCAN": -3.73, "HSE06": -3.69, "PBEsol": -3.64}, {"member": "MeSH", "note": "2p3/2 of S in CH3S, bonded to C, and to Zr of the surface; counted from free MeSH's S bonded to H and C; its sort is unchecked against measurements", "r²SCAN": -3.46, "HSE06": -3.46, "PBEsol": -3.36}, {"member": "EtSH", "note": "2p3/2 of S in C2H5S, bonded to C, and to Zr of the surface; counted from free EtSH's S bonded to H and C; its sort is unchecked against measurements", "r²SCAN": -3.16, "HSE06": -3.17, "PBEsol": -3.06}, {"member": "BuSH", "note": "2p3/2 of S in C4H9S, bonded to C, and to Zr of the surface; counted from free BuSH's S bonded to H and C; its sort is unchecked against measurements", "r²SCAN": -3.21, "HSE06": -3.22, "PBEsol": -3.09}, {"member": "PhSH", "note": "2p3/2 of S in C6H5S, bonded to C, and to Zr of the surface; counted from free PhSH's S bonded to H and C; its sort is unchecked against measurements", "r²SCAN": -3.33, "HSE06": -3.32, "PBEsol": -3.21}], "agreement": {"margin": 0.1, "all methods": {"on_each_member's_sign": {"agree": 5, "disagree": 0}, "on_each_pair's_order": {"agree": 8, "disagree": 0, "too_close_to_tell": 2}}, "HSE06 against r²SCAN": {"on_each_member's_sign": {"agree": 5, "disagree": 0}, "on_each_pair's_order": {"agree": 8, "disagree": 0, "too_close_to_tell": 2}, "mean_difference": 0.006, "mean_absolute_difference_as_percent_of_the_mean_size": 0.4, "mean_absolute_difference_in_changes_between_members_as_percent_of_their_mean_size": 8.6}, "PBEsol against r²SCAN": {"on_each_member's_sign": {"agree": 5, "disagree": 0}, "on_each_pair's_order": {"agree": 9, "disagree": 0, "too_close_to_tell": 1}, "mean_difference": 0.106, "mean_absolute_difference_as_percent_of_the_mean_size": 3.1, "mean_absolute_difference_in_changes_between_members_as_percent_of_their_mean_size": 5.8}}}, {"quantity": "shift from the substrate's own line, of a surface atom that the species has changed, in eV", "methods_and_checks": ["Plane-wave PAW DFT in VASP 6.6.1, as the difference of total energies with and without a core hole, corrected on a surface for the hole's periodic images. Each functional takes the same structure, which r²SCAN+rVV10 in our DFT code relaxed, mostly from a learned potential's proposal. Each element's binding energies are tied to one measured line, so the functionals' agreement on their size shows little, and it's their changes between members that test them. The runs have a frozen core, and on our test molecules r²SCAN's 2p shifts of Al, Si, P and S were on average 6 to 7% larger than all-electron PySCF's, by up to 0.6 eV, and some metals' were off by as large a share or more. A small shift whose initial- and final-state parts nearly cancel can be off by a larger one. A member with unlike atoms of an element gives the sort that its note names. Unless the quantity names an element, that atom can be of another element from one member to the next, as the one that binds comes first. Outside metals each face has its own zero, its vacuum level, so a change of binding energy between faces includes that of their potentials, and spectra wouldn't show it as it stands. Members can differ in their site and coverage, and their own records have the known errors."], "members": [{"member": "H2S", "note": "3d5/2 of surface Zr bonded to 6 O, and to S of the species; its sort is unchecked against measurements", "r²SCAN": -0.02, "HSE06": -0.02, "PBEsol": -0.01}, {"member": "MeSH", "note": "3d5/2 of surface Zr bonded to 6 O, and to S of the species; its sort is unchecked against measurements", "r²SCAN": -0.07, "HSE06": -0.06, "PBEsol": -0.07}, {"member": "EtSH", "note": "3d5/2 of surface Zr bonded to 6 O, and to S of the species; its sort is unchecked against measurements", "r²SCAN": -0.21, "HSE06": -0.22, "PBEsol": -0.2}, {"member": "BuSH", "note": "3d5/2 of surface Zr bonded to 6 O, and to S of the species; its sort is unchecked against measurements", "r²SCAN": -0.07, "HSE06": -0.07, "PBEsol": -0.07}, {"member": "HexSH", "note": "3d5/2 of surface Zr bonded to 6 O, and to S of the species; its sort is unchecked against measurements", "r²SCAN": -0.07, "HSE06": -0.06, "PBEsol": -0.07}, {"member": "PhSH", "note": "3d5/2 of surface Zr bonded to 6 O, and to S of the species; its sort is unchecked against measurements", "r²SCAN": -0.02, "HSE06": -0.02, "PBEsol": -0.01}], "agreement": {"margin": 0.1, "all methods": {"on_each_member's_sign": {"agree": 1, "disagree": 0, "too_close_to_tell": 5}, "on_each_pair's_order": {"agree": 5, "disagree": 0, "too_close_to_tell": 10}}, "HSE06 against r²SCAN": {"on_each_member's_sign": {"agree": 1, "disagree": 0, "too_close_to_tell": 5}, "on_each_pair's_order": {"agree": 5, "disagree": 0, "too_close_to_tell": 10}, "mean_difference": 0.00167, "mean_absolute_difference_as_percent_of_the_mean_size": null, "mean_absolute_difference_in_changes_between_members_as_percent_of_their_mean_size": null}, "PBEsol against r²SCAN": {"on_each_member's_sign": {"agree": 1, "disagree": 0, "too_close_to_tell": 5}, "on_each_pair's_order": {"agree": 5, "disagree": 0, "too_close_to_tell": 10}, "mean_difference": 0.005, "mean_absolute_difference_as_percent_of_the_mean_size": null, "mean_absolute_difference_in_changes_between_members_as_percent_of_their_mean_size": null}}}, {"quantity": "C 1s binding energy from the clean face's vacuum level, in eV", "methods_and_checks": ["Plane-wave PAW DFT in VASP 6.6.1, as the difference of total energies with and without a core hole, corrected on a surface for the hole's periodic images. Each functional takes the same structure, which r²SCAN+rVV10 in our DFT code relaxed, mostly from a learned potential's proposal. Each element's binding energies are tied to one measured line, so the functionals' agreement on their size shows little, and it's their changes between members that test them. The runs have a frozen core, and on our test molecules r²SCAN's 2p shifts of Al, Si, P and S were on average 6 to 7% larger than all-electron PySCF's, by up to 0.6 eV, and some metals' were off by as large a share or more. A small shift whose initial- and final-state parts nearly cancel can be off by a larger one. A member with unlike atoms of an element gives the sort that its note names. Unless the quantity names an element, that atom can be of another element from one member to the next, as the one that binds comes first. Outside metals each face has its own zero, its vacuum level, so a change of binding energy between faces includes that of their potentials, and spectra wouldn't show it as it stands. Members can differ in their site and coverage, and their own records have the known errors."], "members": [{"member": "MeSH", "note": "1s of C in CH3S, bonded to 3 H and S; its sort is unchecked against measurements", "r²SCAN": 289.46, "HSE06": 289.45, "PBEsol": 289.45}, {"member": "EtSH", "note": "1s of C in C2H5S, bonded to 2 H, C and S; its sort is unchecked against measurements", "r²SCAN": 289.63, "HSE06": 289.64, "PBEsol": 289.63}, {"member": "BuSH", "note": "1s of C in C4H9S, bonded to 2 H, C and S; its sort is unchecked against measurements", "r²SCAN": 289.35, "HSE06": 289.37, "PBEsol": 289.39}, {"member": "HexSH", "note": "1s of C in C6H13S, bonded to 2 H, C and S; its sort is unchecked against measurements", "r²SCAN": 289.4, "HSE06": 289.41, "PBEsol": 289.43}, {"member": "PhSH", "note": "1s of C in C6H5S, bonded to 2 C and S; its sort is unchecked against measurements", "r²SCAN": 289.52, "HSE06": 289.58, "PBEsol": 289.6}], "agreement": {"margin": 0.1, "all methods": {"on_each_member's_sign": {"agree": 5, "disagree": 0}, "on_each_pair's_order": {"agree": 5, "disagree": 0, "too_close_to_tell": 5}}, "HSE06 against r²SCAN": {"on_each_member's_sign": {"agree": 5, "disagree": 0}, "on_each_pair's_order": {"agree": 5, "disagree": 0, "too_close_to_tell": 5}, "mean_difference": 0.018, "mean_absolute_difference_as_percent_of_the_mean_size": 0.0, "mean_absolute_difference_in_changes_between_members_as_percent_of_their_mean_size": 22.1}, "PBEsol against r²SCAN": {"on_each_member's_sign": {"agree": 5, "disagree": 0}, "on_each_pair's_order": {"agree": 5, "disagree": 0, "too_close_to_tell": 5}, "mean_difference": 0.028, "mean_absolute_difference_as_percent_of_the_mean_size": 0.0, "mean_absolute_difference_in_changes_between_members_as_percent_of_their_mean_size": 32.4}}}]}